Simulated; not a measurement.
{"formula": "PdAuAl2", "space_group": "P4/mmm", "property": "orbital make-up of the electronic states", "method": {"name": "r²SCAN, with Löwdin's projections of the states", "program": "our DFT code", "known_error": "In our tests on 61 crystals, our DFT code and VASP agreed within 0.05 eV on a centre and 1 point on a share nine times in ten, but another choice of orbitals often changes a share by 10 to 60% of itself, and typically moves a centre by 0.1 eV, or by 0.3 for an early metal's d and 0.7 for a metal's p."}, "notes": ["Our DFT code projects the states on free atoms' orbitals, made orthogonal by Löwdin's method, and our own script averages over energy, so counts and shares are approximate.", "A shell's centre is the mean energy of the middle 80% of its filled states, over all its element's atoms, and its marks are the means around their 10% and 90% points. Its count includes its share of the bonds, so a formally empty shell has one too.", "Energies are from the Fermi level, and states are counted down to −12 eV, or −17 for Al 3p. A shell may have gaps between its marks, so its centre is a mean and needn't be a level. Weight in a distant band can pull a mark far out, and the centre too.", "Densities of states are of both spins, and are converged to about 5%, except beside narrow peaks and in dips. Those at the Fermi level are averaged over about 0.1 eV, so beside a steep edge they take in its tail.", "The rest of the states lies in shells that aren't named, such as most elements' outer s, or in no orbital, as between the atoms. Most metals' empty p shells aren't projected on, so their neighbours' counts and shares take in part of that weight.", "These states are calculated without spin–orbit coupling, which would split Au 5d."], "values": {"filled_shells": {"Pd 4d": {"electrons_per_atom": 9.4, "centre_eV": -4.34, "lower_mark_eV": -6.3, "upper_mark_eV": -2.5}, "Au 5d": {"electrons_per_atom": 9.6, "centre_eV": -6.09, "lower_mark_eV": -7.8, "upper_mark_eV": -4.0}, "Al 3p": {"electrons_per_atom": 2.3, "centre_eV": -4.79, "lower_mark_eV": -8.9, "upper_mark_eV": -0.9}}, "states_at_the_fermi_level_per_eV_per_atom": 0.21, "mean_states_per_eV_per_atom_in_ranges_from_the_fermi_level": {"−1.5 to 0 eV": 0.29, "−0.3 to 0 eV": 0.22, "0 to 0.3 eV": 0.2, "0 to 1.5 eV": 0.24}, "shares_at_the_fermi_level_percent": {"Al 3p": 51, "Pd 4d": 14, "Au 5d": 7, "the rest": 28}, "states_at_the_fermi_level_per_eV_per_atom_of_its_element": {"Pd 4d": 0.12, "Au 5d": 0.06, "Al 3p": 0.21}}, "structure": {"cell": {"a": 3.112, "c": 6.22}, "sites": [["Pd", "1a", 0, 0, 0], ["Au", "1b", 0, 0, 0.5], ["Al", "2h", 0.5, 0.5, 0.2368]], "relaxed_in": "r²SCAN", "starting_structure": "a calculated one from the Alexandria database"}, "ground_state": {"method": "r²SCAN", "program": "our DFT code", "energy_above_hull_meV_per_atom": 75, "magnetic_order": "none"}, "notes_on_the_results": {"notes": ["Within 1.5 eV of the Fermi level the density of states, per eV and atom and averaged over about 0.1 eV, is highest (0.41) at the upper end of that range. Within 1.5 eV of the Fermi level it is lowest (0.17) at +0.45 eV."]}, "run_times": {"this_property": ["Our DFT code, r²SCAN single point with density of states (4 atoms, 726 k-points, 4,851-point k-mesh for the density of states): 14 s on 4 vCPUs (AMD EPYC)."]}}